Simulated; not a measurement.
{"material": "Hf5Sn4", "space_group": "P6_3/mcm (193)", "method": "Plane-wave PAW DFT in our DFT code, on a perfect, fully ordered crystal, which may really be disordered, or stable only at another pressure or temperature. The main method, r²SCAN, relaxed it at 0 K within its space group, and searched its primitive cell for a lower electronic or magnetic state. Its Fermi surface is in r²SCAN, PBEsol, LAK (the meta-GGA of Lebeda, Aschebrock and Kümmel), HSE06 and r²SCAN with spin–orbit coupling, all from that structure and any moments, with no further search. Spin–orbit coupling is left out unless it's named. The interpolated bands were cut into sheets at a row of energies, for a thermal mean at 295 K, and Chambers's formula was summed over the electrons' semiclassical orbits on them, without magnetic breakdown. Except in any section on phonons, the scattering isn't calculated. Every state is assumed to have either the same mean free path λ or the same relaxation time, whose size then cancels from the weak-field Hall coefficient. In r²SCAN, PBEsol, LAK, HSE06 and r²SCAN with spin–orbit coupling the sheets are the program's coarser ones, since the run with the usual ones failed. The Hall tensors for assumed scattering in r²SCAN, PBEsol, LAK, HSE06 and r²SCAN with spin–orbit coupling, at 295 K, and any bands' parts of them, come instead from further runs, in which our own code summed the weak-field limit of Chambers's formula over the sheets' triangles, with no orbits. Those sheets were cut at the usual accuracy, though in LAK without the program's optional refinement.", "definitions": "The Hall tensor R is that of E = (R B) × J, and is negative for electrons. Its mean is a third of its trace. The Hall density is 1/|eR|, from that mean, and counts the carriers only for a single round pocket. ρλ is the resistivity times an equal path, and its mean is that of the mean conductivity. The Hall mobility is the size of the mean R over the mean resistivity, so in an anisotropic metal it mixes directions. It's left out where the anisotropy is extreme, or puts it above the mobility for every choice of axes. The ballistic conductance is per area of the named plane. x lies along a, y in the plane of a and b, and z at right angles to both.", "tests": "Our tests, as shares of a Hall tensor's largest component (or of 0.5e-10 m³/C, if that is more), for assumed scattering: in the main method, finer meshes and sheets moved about 4,000 metals' tensors at 0 K by a median 0.3%, about one in 100 by over 10%, and the worst by 56%. Our own sum over the triangles stands in for the orbits where the usual sheets failed, where ρλ differs over tenfold between directions, or where the tensors at 0 and 295 K lie very far apart. In PBEsol, VASP with BoltzTraP2 repeated 131 cells of up to 8 atoms within a median 2.5% for equal paths and 5% for equal times, though a tenth were over about 20% off, and the worst 73%. The finer settings moved the mean transverse magnetoresistance at 100 T nm by a median 0.3% of itself and up to 20%, where it's over 0.001%. HSE06's k-mesh is twice as coarse as the others', and neither it nor the phonons' meshes were tested.", "lab_check": "Our Hall coefficients missed their lab check, which was fixed beforehand for equal paths. In 15 nonmagnetic compounds at room temperature, two of them silicides and none an aluminide, the main method's differed from the measured ones by a median 59%, with one sign wrong, and 5 of 14 elements' signs were wrong too. For equal times the compounds' differed by 57%, with no sign wrong. With the phonons' own scattering they differed by 39%, with no sign wrong, in the 14 that gave a value. Most of the measurements are of films or were read off figures, and three doubtful ones were left out. Other studies of three of our worst misses, which we looked for only afterwards, differ from those used by up to tenfold and lie nearer to ours, so these figures may overstate our errors up to twofold.", "series": ["The Hf–Sn system: Hall coefficients"], "doubts": ["Some of these results are doubtful; see the notes after them."], "with_the_phonons'_scattering": "Its phonons weren't calculated, so its stability is unchecked too.", "Hall_coefficient_at_295_K_for_assumed_scattering_1e-10_m3_C": {"r²SCAN": {"equal_mean_free_paths": {"field along a": 3.27, "field along c": 2.92, "mean": 3.16}, "equal_relaxation_times": {"field along a": 1.94, "field along c": 1.36, "mean": 1.75}}, "PBEsol": {"equal_mean_free_paths": {"field along a": 3.39, "field along c": 2.58, "mean": 3.12}, "equal_relaxation_times": {"field along a": 1.66, "field along c": 1.42, "mean": 1.58}}, "LAK": {"equal_mean_free_paths": {"field along a": 3.82, "field along c": -0.018, "mean": 2.54}, "equal_relaxation_times": {"field along a": 3.23, "field along c": -0.712, "mean": 1.92}}, "HSE06": {"equal_mean_free_paths": {"field along a": 3.05, "field along c": 3.02, "mean": 3.04}, "equal_relaxation_times": {"field along a": 2.07, "field along c": 0.817, "mean": 1.65}}, "r²SCAN with spin–orbit coupling": {"equal_mean_free_paths": {"field along a": 1.77, "field along c": 4.34, "mean": 2.63}, "equal_relaxation_times": {"field along a": -0.513, "field along c": 3.36, "mean": 0.778}}}, "its_mean_for_equal_paths": {"sign": "All 5 methods with a value have it positive, though they share that assumption.", "range_across_methods_1e-10_m3_C": 0.62, "as_percent_of_their_mean_size": 21.0}, "from_that_mean": {"r²SCAN": {"sign": "as of holes", "Hall_density_1e22_per_cm3": 1.98, "Hall_density_per_atom": 0.427, "Hall_mobility_for_each_nm_of_path_cm2_V_s": 1.39}, "PBEsol": {"sign": "as of holes", "Hall_density_1e22_per_cm3": 2.0, "Hall_density_per_atom": 0.432, "Hall_mobility_for_each_nm_of_path_cm2_V_s": 1.34}, "LAK": {"sign": "as of holes", "Hall_density_1e22_per_cm3": 2.46, "Hall_density_per_atom": 0.53, "Hall_mobility_for_each_nm_of_path_cm2_V_s": 1.12}, "HSE06": {"sign": "as of holes", "Hall_density_1e22_per_cm3": 2.05, "Hall_density_per_atom": 0.443, "Hall_mobility_for_each_nm_of_path_cm2_V_s": 1.35}, "r²SCAN with spin–orbit coupling": {"sign": "as of holes", "Hall_density_1e22_per_cm3": 2.37, "Hall_density_per_atom": 0.513, "Hall_mobility_for_each_nm_of_path_cm2_V_s": 1.08}}, "by_band_in_r²SCAN_for_equal_paths": {"about": "The bands near the Fermi level, upwards in energy, but for those with next to no part. Two that a screw axis sticks together on a face of the zone count as one.", "bands": [{"percent_of_the_conductivity": 0.2, "part_of_the_mean_Hall_coefficient_1e-10_m3_C": 0.186}, {"percent_of_the_conductivity": 62.9, "part_of_the_mean_Hall_coefficient_1e-10_m3_C": 8.68}, {"percent_of_the_conductivity": 36.9, "part_of_the_mean_Hall_coefficient_1e-10_m3_C": -5.71}]}, "magnetoresistance": {"about": "The rise of the resistivity in a field, in % and to no finer than 0.001, for equal paths. It depends only on the field times the path. A mean is over fields and currents along x, y and z. These values have no lab check.", "transverse_mean": {"r²SCAN": {"100 T nm": 4.7, "1000 T nm": 90.0}, "PBEsol": {"100 T nm": 4.9, "1000 T nm": 91.0}, "LAK": {"100 T nm": 4.7, "1000 T nm": 91.0}, "HSE06": {"100 T nm": 4.6, "1000 T nm": 90.0}, "r²SCAN with spin–orbit coupling": {"100 T nm": 4.6, "1000 T nm": 91.0}}, "longitudinal_mean": {"r²SCAN": {"100 T nm": 2.1, "1000 T nm": 26.0}, "PBEsol": {"100 T nm": 2.2, "1000 T nm": 28.0}, "LAK": {"100 T nm": 2.1, "1000 T nm": 27.0}, "HSE06": {"100 T nm": 2.1, "1000 T nm": 26.0}, "r²SCAN with spin–orbit coupling": {"100 T nm": 1.6, "1000 T nm": 22.0}}, "in_r²SCAN_at_100_T_nm": {"field along x": {"current along x": 2.5, "current along y": 4.6, "current along z": 5.9}, "field along y": {"current along x": 4.6, "current along y": 2.5, "current along z": 6.0}, "field along z": {"current along x": 3.6, "current along y": 3.6, "current along z": 1.2}}}, "Fermi_surface": {"r²SCAN": {"rho_lambda_1e-16_ohm_m2": {"along a": 31.7, "along c": 14.5, "mean": 22.8}, "mean_speed_1e5_m_s": 4.54, "ballistic_conductance_1e15_S_m2": {"(0001)": 0.43, "(10-10)": 0.258, "(11-20)": 0.262, "(10-11)": 0.384}}, "PBEsol": {"rho_lambda_1e-16_ohm_m2": {"along a": 34.1, "along c": 14.1, "mean": 23.2}, "mean_speed_1e5_m_s": 4.26, "ballistic_conductance_1e15_S_m2": {"(0001)": 0.434, "(10-10)": 0.243, "(11-20)": 0.247, "(10-11)": 0.383}}, "LAK": {"rho_lambda_1e-16_ohm_m2": {"along a": 30.9, "along c": 14.7, "mean": 22.6}, "mean_speed_1e5_m_s": 4.7, "ballistic_conductance_1e15_S_m2": {"(0001)": 0.429, "(10-10)": 0.265, "(11-20)": 0.269, "(10-11)": 0.383}}, "HSE06": {"rho_lambda_1e-16_ohm_m2": {"along a": 30.5, "along c": 14.8, "mean": 22.5}, "mean_speed_1e5_m_s": 5.18, "ballistic_conductance_1e15_S_m2": {"(0001)": 0.427, "(10-10)": 0.266, "(11-20)": 0.27, "(10-11)": 0.384}}, "r²SCAN with spin–orbit coupling": {"rho_lambda_1e-16_ohm_m2": {"along a": 32.6, "along c": 16.2, "mean": 24.4}, "mean_speed_1e5_m_s": 4.12, "ballistic_conductance_1e15_S_m2": {"(0001)": 0.394, "(10-10)": 0.25, "(11-20)": 0.254, "(10-11)": 0.353}}}, "at_0_K": {"Hall_coefficient_1e-10_m3_C": {"r²SCAN": {"equal_mean_free_paths": {"field along a": 2.86, "field along c": 3.74, "mean": 3.15}, "equal_relaxation_times": {"field along a": 2.28, "field along c": 1.58, "mean": 2.05}}}, "largest_change_of_a_component_with_finer_meshes_and_sheets_in_r²SCAN": {"equal_mean_free_paths": {"1e-10_m3_C": 0.021, "percent_of_the_largest_component": 0.6}, "equal_relaxation_times": {"1e-10_m3_C": 0.006, "percent_of_the_largest_component": 0.3}}}, "copper_calculated_likewise": {"Hall_coefficient_at_295_K_1e-10_m3_C": {"with_the_phonons'_scattering": {"r²SCAN": -0.399, "PBEsol": -0.389, "RPBE": -0.477}, "equal_mean_free_paths": {"r²SCAN": -0.357, "PBEsol": -0.358, "LAK": -0.35, "HSE06": -0.375}, "equal_relaxation_times": {"r²SCAN": -0.452, "PBEsol": -0.453, "LAK": -0.444, "HSE06": -0.472}}, "transverse_magnetoresistance_at_100_T_nm_percent": {"r²SCAN": 0.027, "PBEsol": 0.027, "LAK": 0.027, "HSE06": 0.028}}, "structure_in_r²SCAN": {"conventional_cell": {"lengths_A": [8.7316, 8.7316, 5.8839], "angles_deg": [90.0, 90.0, 120.0]}, "primitive_vectors_A": [[8.7316, 0.0, 0.0], [-4.3658, 7.5618, 0.0], [0.0, 0.0, 5.8839]], "fractional_sites": [["Hf", 0.3333, 0.6667, 0.0], ["Hf", 0.6667, 0.3333, 0.5], ["Hf", 0.6667, 0.3333, 0.0], ["Hf", 0.3333, 0.6667, 0.5], ["Hf", 0.2814, 0.0, 0.25], ["Hf", 0.0, 0.2814, 0.25], ["Hf", 0.7186, 0.7186, 0.25], ["Hf", 0.7186, 0.0, 0.75], ["Hf", 0.0, 0.7186, 0.75], ["Hf", 0.2814, 0.2814, 0.75], ["Sn", 0.0, 0.0, 0.0], ["Sn", 0.0, 0.0, 0.5], ["Sn", 0.6126, 0.0, 0.25], ["Sn", 0.0, 0.6126, 0.25], ["Sn", 0.3874, 0.3874, 0.25], ["Sn", 0.3874, 0.0, 0.75], ["Sn", 0.0, 0.3874, 0.75], ["Sn", 0.6126, 0.6126, 0.75]]}, "notes_on_the_results": {"doubts": ["In HSE06 the program warned of a possible lower state, with a gap or unpaired spins, though true metals can get that warning too. None was searched for.", "In r²SCAN its bands' parts of the mean Hall coefficient for equal paths nearly cancel, so unequal scattering could change even its sign.", "In r²SCAN its ρλ differs 2.2-fold between directions, so a polycrystal's Hall coefficient can lie far from this mean."]}, "run_times": ["r²SCAN relaxation of the crystal, with a search for lower electronic states, in our DFT code (18 atoms): 137 s on 32 vCPUs (AMD EPYC).", "r²SCAN Fermi sheets at 295 K, with their orbits in a magnetic field, in our DFT code, in which at least one calculation stopped for want of memory: 270 s on 16 vCPUs (AMD EPYC).", "r²SCAN Fermi sheets at 295 K, with their orbits in a magnetic field, in our DFT code (18 atoms): 187 s on 16 vCPUs (Intel Xeon).", "r²SCAN Fermi sheets at 0 K, with their orbits in a magnetic field, in our DFT code, 2 runs (18 atoms): 67 to 139 s each on 16 vCPUs (Intel Xeon).", "PBEsol Fermi sheets at 295 K, with their orbits in a magnetic field, in our DFT code, in which at least one calculation stopped for want of memory: 400 s on 16 vCPUs (Intel Xeon).", "PBEsol Fermi sheets at 295 K, with their orbits in a magnetic field, in our DFT code (18 atoms): 64 s on 16 vCPUs (AMD EPYC 9R45).", "LAK Fermi sheets at 295 K, with their orbits in a magnetic field, in our DFT code, in which at least one calculation stopped for want of memory: 428 s on 16 vCPUs (Intel Xeon).", "LAK Fermi sheets at 295 K, with their orbits in a magnetic field, in our DFT code (18 atoms): 205 s on 16 vCPUs (Intel Xeon).", "HSE06 Fermi sheets at 295 K, with their orbits in a magnetic field, in our DFT code, in which at least one calculation stopped for want of memory: 139 s on 16 vCPUs (AMD EPYC).", "HSE06 Fermi sheets at 295 K, with their orbits in a magnetic field, in our DFT code (18 atoms): 116 s on 16 vCPUs (Intel Xeon).", "r²SCAN with spin–orbit coupling Fermi sheets at 295 K, with their orbits in a magnetic field, in our DFT code, in which at least one calculation stopped for want of memory: 1,994 s on 16 vCPUs (Intel Xeon).", "r²SCAN with spin–orbit coupling Fermi sheets at 295 K, with their orbits in a magnetic field, in our DFT code (18 atoms): 561 s on 16 vCPUs (AMD EPYC 9755).", "r²SCAN Fermi sheets at 295 K, for the sum over their triangles, in our DFT code (18 atoms): 714 s on 16 vCPUs (AMD EPYC).", "PBEsol Fermi sheets at 295 K, for the sum over their triangles, in our DFT code, 2 runs (18 atoms): 182 to 657 s each on 16 vCPUs (AMD EPYC, Intel Xeon).", "LAK Fermi sheets at 295 K, for the sum over their triangles, in our DFT code (18 atoms): 128 s on 16 vCPUs (AMD EPYC).", "HSE06 Fermi sheets at 295 K, for the sum over their triangles, in our DFT code, 2 runs (18 atoms): 138 to 647 s each on 16 vCPUs (AMD EPYC).", "r²SCAN with spin–orbit coupling Fermi sheets at 295 K, for the sum over their triangles, in our DFT code, in which at least one calculation stopped for want of memory, 2 runs: 333 to 506 s each on 16 vCPUs (AMD EPYC, Intel Xeon).", "r²SCAN with spin–orbit coupling Fermi sheets at 295 K, for the sum over their triangles, in our DFT code, 2 runs (18 atoms): 405 to 2,764 s each on 32 vCPUs (Intel Xeon)."]}